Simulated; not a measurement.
{"formula": "Cs2Gd2Bi2S", "space_group": "I4/mmm", "property": "band gap", "method": {"name": "HSE06, without phonons or spin–orbit coupling", "program": "dft", "known_error": "In our tests HSE06 left no gap in two magnets that are measured to have one of about 1 eV or more."}, "notes": ["The calculation keeps the crystal's symmetry, so it could miss a gap that needs orbitals or charges to order, or atoms to pair."], "caution": "The crystal's structure or ground state is in some doubt; see the notes after the results.", "values": {"band_gap_eV": 0.0}, "structure": {"cell": {"a": 5.333, "c": 19.408}, "sites": [["Cs", "4e", 0, 0, 0.1834], ["Gd", "4c", 0, 0.5, 0], ["Bi", "4e", 0, 0, 0.3945], ["S", "2a", 0, 0, 0]], "relaxed_in": "r²SCAN+rVV10", "starting_structure": "a guess, made by putting other elements into another crystal's structure, and relaxing or resizing it with learned potentials"}, "ground_state": {"method": "r²SCAN+rVV10", "program": "dft", "energy_above_hull_meV_per_atom": 4, "band_gap_eV": 0.0, "band_gap_with_spin_orbit_eV": 0.0, "magnetic_order": "ferromagnetic", "kind_of_order_is_decided_in_this_method": false}, "notes_on_the_results": {"notes": ["The valence and conduction bands overlap, by at least 0.41 eV.", "It isn't counted as a half-metal in HSE06: the minority spin has a gap of 0.11 eV, but the Fermi level lies at or beyond its upper edge.", "The remaining notes are on the crystal's structure and ground state.", "The magnetic order is undecided, since the lowest states are too close to rank with confidence.", "r²SCAN+rVV10 can choose the wrong magnetic order in a metal."]}, "run_times": {"this_property": ["HSE06 single point with band energies (7 atoms, 75 k-points, bands at 9 k-points, spin-polarised): 35 s on 16 vCPUs (AMD EPYC).", "HSE06 single point with band energies (7 atoms, 75 k-points, bands at 9 k-points, spin-polarised): 43 s on 32 vCPUs (Intel Xeon).", "PBEsol+U single point, 2 runs (7 atoms, 9 k-points, spin-polarised): 7 to 8 s each on 4 vCPUs (Intel Xeon).", "PBEsol+U search for the lowest filling of the orbitals (7 atoms, 9 k-points, spin-polarised, light settings): 5 s on 4 vCPUs (Intel Xeon).", "Together these used 34 vCPU-minutes."]}}